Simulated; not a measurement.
{"formula": "Mo3Rh2Ir3", "space_group": "Immm", "property": "plasma frequency and Fermi velocity", "method": {"name": "r²SCAN", "program": "The DFT code and BoltzTraP2 26.3.1", "known_error": "In our tests on 28 metals, its plasma frequencies missed the measured ones by 13% in the median and were mostly too high, most of all in the magnets Fe and FeSn, at 1.7 and 2.6 times the measured."}, "notes": ["BoltzTraP2 interpolated the bands from 711 irreducible k-points. The sums over the Fermi surface are at 300 K, without spin–orbit coupling. The plasma frequency is Drude's, unscreened. All electrons are taken to have one mean free path λ, which isn't calculated. Correlations that make electrons heavier are left out."], "values": {"plasma_frequency_eV": 5.73, "rms_fermi_velocity_1e5_m_per_s": 5.09, "resistivity_times_mean_free_path_1e-16_ohm_m2": 8.5, "lowest_plasma_frequency_eV": 4.79, "highest_plasma_frequency_eV": 6.53, "resistivity_times_mean_free_path_along_best_axis_1e-16_ohm_m2": 6.36, "resistivity_times_mean_free_path_along_worst_axis_1e-16_ohm_m2": 12.6}, "structure": {"cell": {"a": 3.867, "b": 3.874, "c": 15.474}, "sites": [["Mo", "2a", 0, 0, 0], ["Mo", "4j", 0.5, 0, 0.3728], ["Rh", "4i", 0, 0, 0.2514], ["Ir", "2c", 0.5, 0.5, 0], ["Ir", "4j", 0.5, 0, 0.124]], "relaxed_in": "r²SCAN", "starting_structure": "a calculated one from the Alexandria database"}, "ground_state": {"method": "r²SCAN", "program": "dft", "energy_above_hull_meV_per_atom": 63, "magnetic_order": "none"}, "notes_on_the_results": {"notes": ["The plasma frequency is 6.53 eV along b, 5.75 along a and 4.79 along c, with a root mean square of 5.73. On their own k-mesh, these sums have 0.70 states per eV and atom at the Fermi level.", "The resistivity times λ is 6.36 × 10⁻¹⁶ Ω m² along b, 8.57 along a and 12.6 along c, with a harmonic mean of 8.50."]}, "run_times": {"this_property": ["r²SCAN single point with band energies (8 atoms, 392 k-points, bands at 110 k-points): 20 s on 4 vCPUs (Intel Xeon).", "r²SCAN single point with band energies, 4 runs (8 atoms, 392 k-points): from 7 s (bands at 278 k-points) to 21 s (bands at 711 k-points) on 16 vCPUs (AMD EPYC), summing to 54 s.", "BoltzTraP2, band interpolation and Boltzmann transport, 3 runs (8 atoms): from 9 s (11 bands, 278 irreducible k-points) to 13 s (11 bands, 711 irreducible k-points) on 4 vCPUs (Intel Xeon), summing to 32 s.", "Together these used 18 vCPU-minutes."]}}